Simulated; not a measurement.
{"formula": "GdAgGe", "space_group": "P-62m", "property": "relaxed structure and ground state", "method": {"name": "vdW-DF3-opt2", "program": "VASP 6.6.1", "in_general": "The crystal is relaxed with density functional theory in VASP, a plane-wave PAW code, using vdW-DF3-opt2, a nonlocal van der Waals functional, with spin. DFT starts from a learned potential's guess (PET-MAD or PET-OMat) where that lies near the starting structure, and from the starting structure too where the guess goes far. A few collinear magnetic orders are tried wherever a moment survives, and the relaxation keeps the starting symmetry unless such an order lowers it. All this is at 0 K, for perfectly ordered crystals, without zero-point energy, spin–orbit coupling or a Hubbard U. VASP gives the energies, forces and stresses, and our own optimiser moves the atoms and the cell, with the stress corrected for the finite cutoff."}, "structure": {"cell": {"a": 7.166, "c": 4.223}, "sites": [["Gd", "3f", 0.4155, 0, 0], ["Ag", "3g", 0.7497, 0, 0.5], ["Ge", "1a", 0, 0, 0], ["Ge", "2d", "1/3", "2/3", 0.5]], "relaxed_in": "vdW-DF3-opt2", "starting_structure": "a measured one from the Crystallography Open Database", "before_relaxation": {"space_group": "P-62m", "cell": {"a": 7.165, "c": 4.234}, "sites": [["Gd", "3f", 0.4167, 0, 0], ["Ag", "3g", 0.7513, 0, 0.5], ["Ge", "1a", 0, 0, 0], ["Ge", "2d", "1/3", "2/3", 0.5]]}}, "values": {"volume_Å3_per_atom": 20.87, "density_g_per_cm3": 8.96, "formation_energy_eV_per_atom": -0.678, "band_gap_eV": 0.0, "magnetic_order": "ferromagnetic", "net_spin_moment_μB_per_formula_unit": 7.02, "largest_atomic_spin_moment_μB": 6.95}, "measured": ["Measured at an unlisted temperature: a = 7.165 Å and c = 4.234 Å (Gibson et al., Journal of Alloys and Compounds, 1996; COD 1509361). The relaxed volume is 0.2% smaller. In the measured cell, the relaxed fractional coordinates put every atom within 0.02 Å of its measured place."], "notes_on_the_results": {"notes": ["Relaxed GdAgGe: space group P-62m, 9 atoms in the primitive cell, 20.87 Å³ per atom, 8.96 g/cm³", "Neighbours: Gd has 5 Ge (1 at 2.98 and 4 at 3.02 Å), 6 Ag (2 at 3.19 and 4 at 3.35 Å) and 4 Gd at 3.73 Å. Ag has 4 Ge (2 at 2.74 and 2 at 2.77 Å), 2 Ag at 3.11 Å and 6 Gd (2 at 3.19 and 4 at 3.35 Å). Ge1 has 6 Ag at 2.77 Å and 3 Gd at 2.98 Å. Ge2 has 3 Ag at 2.74 Å and 6 Gd at 3.02 Å.", "Formation energy: −0.678 eV per atom, from hcp Gd (space group P6_3/mmc, antiferromagnetic in vdW-DF3-opt2, unlike the real metal), fcc Ag (space group Fm-3m) and Ge (space group Fd-3m).", "Magnetism: undecided, since the lowest states are too close to rank with confidence. One has opposed spins and no net moment, and the results here are for another, which is ferromagnetic, with a net moment of 7.02 μB per formula unit (μ₀M = 1.307 T). The moments within atomic spheres, whose radii are about 0.4 of each atom's shortest bond and so grow with it, are Gd 6.95, Ge2 −0.04 μB.", "No state is clearly lower than this one, of those found from nine collinear starts. On the structure relaxed from parallel spins, rougher runs with fewer k-points give the states these energies in meV per Gd, by the share of Gd–Gd pairs that are opposed: 1/3 at 3.73 Å, none at 4.22 Å and 2/3 at 5.16 Å, −1.0; parallel, 0; 2/3 at 3.73 Å, none at 4.22 Å and 2/3 at 5.16 Å, +2.1; 2/3 at 3.73 Å, none at 4.22 Å and none at 5.16 Å, +2.6. With the full k-points, and relaxed only where that promised a gain, the best other state lies 0.7 meV per Gd lower. That is within these runs' error, and here parallel spins are shown. The list leaves out further states, from +3.8 up.", "Band gap (vdW-DF3-opt2): none, as the valence and conduction bands overlap, by at least 0.42 eV. The density of states at the Fermi level, averaged over about 0.1 eV, is 0.12 per eV per atom. Its spin polarisation is 11%, in favour of the majority spin."]}, "run_times": {"this_calculation": ["VASP, vdW-DF3-opt2 single point, 6 runs (9 atoms, spin-polarised): from 77 s (45 k-points, light settings) to 14 min (360 k-points) on 16 vCPUs, summing to 32 min.", "VASP, vdW-DF3-opt2 single point, 8 runs (18 atoms, spin-polarised): from 4.3 min (100 k-points, light settings) to 28 min (180 k-points) on 32 vCPUs, summing to 1.9 h.", "The learned potential PET-OMat, finite-difference Hessian to precondition DFT's relaxation (9 atoms): 16 s on 4 vCPUs (AMD EPYC).", "VASP, vdW-DF3-opt2 relaxation (9 atoms, 112 k-points, spin-polarised, 4 steps): 7.0 min on 16 vCPUs (AMD EPYC).", "VASP, vdW-DF3-opt2 single point with band energies (9 atoms, 360 k-points, bands at 335 k-points, spin-polarised): 31 min on 16 vCPUs (AMD EPYC).", "Together these used 79 vCPU-hours."]}}